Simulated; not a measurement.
{"formula": "Ca2YPt4Ga3", "space_group": "P-4m2", "property": "plasma frequency and Fermi velocity", "method": {"name": "r²SCAN", "program": "The DFT code and BoltzTraP2 26.3.1", "known_error": "In our tests on 28 metals, its plasma frequencies missed the measured ones by 13% in the median and were mostly too high, most of all in the magnets Fe and FeSn, at 1.7 and 2.6 times the measured."}, "notes": ["BoltzTraP2 interpolated the bands from 270 irreducible k-points. The sums over the Fermi surface are at 300 K, without spin–orbit coupling. The plasma frequency is Drude's, unscreened. All electrons are taken to have one mean free path λ, which isn't calculated. Correlations that make electrons heavier are left out."], "values": {"plasma_frequency_eV": 3.21, "rms_fermi_velocity_1e5_m_per_s": 4.21, "resistivity_times_mean_free_path_1e-16_ohm_m2": 21.4, "lowest_plasma_frequency_eV": 2.9, "highest_plasma_frequency_eV": 3.35, "resistivity_times_mean_free_path_along_best_axis_1e-16_ohm_m2": 18.6, "resistivity_times_mean_free_path_along_worst_axis_1e-16_ohm_m2": 30.7}, "structure": {"cell": {"a": 4.212, "c": 11.329}, "sites": [["Ca", "2g", 0, 0.5, 0.2722], ["Y", "1a", 0, 0, 0], ["Pt", "1c", 0.5, 0.5, 0.5], ["Pt", "1d", 0, 0, 0.5], ["Pt", "2g", 0, 0.5, 0.8427], ["Ga", "1b", 0.5, 0.5, 0], ["Ga", "2g", 0, 0.5, 0.6244]], "relaxed_in": "r²SCAN", "starting_structure": "a calculated one from the Alexandria database"}, "ground_state": {"method": "r²SCAN", "program": "dft", "energy_above_hull_meV_per_atom": 91, "magnetic_order": "none"}, "notes_on_the_results": {"notes": ["The plasma frequency is 3.35 eV in the ab plane and 2.90 along c, with a root mean square of 3.21. On their own k-mesh, these sums have 0.45 states per eV and atom at the Fermi level.", "The resistivity times λ is 18.6 × 10⁻¹⁶ Ω m² in the ab plane and 30.7 along c, with a harmonic mean of 21.4."]}, "run_times": {"this_property": ["r²SCAN single point with band energies (10 atoms, 256 k-points, bands at 50 k-points): 43 s on 4 vCPUs (Intel Xeon).", "r²SCAN single point with band energies, 4 runs (10 atoms, 256 k-points): from 16 s (bands at 105 k-points) to 73 s (bands at 320 k-points) on 16 vCPUs, summing to 2.8 min.", "BoltzTraP2, band interpolation and Boltzmann transport, 3 runs (10 atoms): from 2 s (8 bands, 50 irreducible k-points) to 6 s (9 bands, 270 irreducible k-points) on 4 vCPUs (AMD EPYC), summing to 11 s.", "Together these used 49 vCPU-minutes."]}}